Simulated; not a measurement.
{"step": "Ru(acac)(CO)2* → Ru(CO)2* + acac*", "abbreviations": {"acac": "acetylacetonate, C5H7O2"}, "face": "Ru(10-11)", "about": "Part of a network of reactions for the thermal atomic layer deposition of Ru on itself. The slab was cut from the crystal at rev-vdW-DF2's lattice (a = 2.711, c = 4.276 Å), and is 6.5 Å thick, with its lowest 50% of atoms held. In rev-vdW-DF2 its surface energy is 10% above that of the lowest face that was tried, (0001). In rev-vdW-DF2's tests of this slab with Cl, CO and an adatom, a finer k-mesh than the energies' moved an energy of adsorption by up to 0.02 eV (1.0%), a wider cell (where the site was the same) by 0.008 eV (0.4%), and more held layers by 0.09 eV (4.8%), where the percentages are of those energies' mean size.", "method": "Plane-wave PAW DFT in our DFT code. rev-vdW-DF2 made the structures and vibrations, from starts that learned potentials proposed, and r²SCAN+rVV10, optB88-vdW and RPBE are single points on those structures. optB88-vdW is close kin to rev-vdW-DF2, so their agreement shows little, and RPBE has no dispersion, so it binds large fragments too weakly. A star marks what is adsorbed. Each fragment is alone in its cell on a clean face, where a film that grows is crowded and rough. Energies are electronic, with no zero-point energy unless they say so. The slab is Ru96, with its lowest 48 atoms held, in a cell of 1.59 nm² by 25 Å, with a dipole correction. Its k-mesh is 2×2 shifted for structures and 2×2 shifted for energies, which are extrapolated from a Gaussian smearing of 0.2 eV. Each energy had a search for lower electronic states. rev-vdW-DF2's also tested for a magnet, and the other methods have spin only where it found one. Wavenumbers are with the slab held still, so by the reduced mass the stretch of a bond to one of its atoms is too low, by up to about half where that atom is much the lighter. Reactants and products are each at their lowest found, and apart, from runs that aren't among those timed here. Atoms count as bonded within 1.22 times the sum of their covalent radii plus 0.1 Å, and hollows of different stacking aren't told apart.", "search": "The learned potential PET-MAD began 32 scans, and refined the lowest. Another learned potential climbed from 32 copies of the lowest tops. DFT tried 2 of the lowest paths, and a lower one may exist. Moves between sites and conformers are taken to be faster than the step. One calculator jumped between all these structures, which is the likely cause of any warning on its trajectory's energy.", "known_errors": ["Against 15 barriers of small molecules on Ru, Rh, Ir and NiAl, derived from measurements (three are those of functionals that match molecular beams, one of them RPBE), the mean absolute error was 0.41 eV (46% of the mean size) in rev-vdW-DF2, 0.50 (55%) in r²SCAN+rVV10, 0.35 (39%) in optB88-vdW and 0.16 (18%) in RPBE. On average rev-vdW-DF2 put the 7 from the gas 0.56 eV (77%) too low, the 5 splittings on the surface 0.29 eV (31%) too low and the 3 recombinations 0.28 eV (22%) too high. In rev-vdW-DF2, 29 differences between them of over 0.2 eV (0.87 on average) were 58% off, and 86% had the right sign. So rev-vdW-DF2 missed our pass mark (0.2 eV and 25%, with differences under 50% off and 85% right in sign). RPBE met it. Trends between faces are barely tested. No measured case had a halogen, a precursor or a large ligand, or was on Mo or a silicide.", "In all 26 whole reactions that were checked against tabulated enthalpies (of metal halides, carbonyls and RuO₄), all four methods put the way from the gaseous precursor to the film too far uphill, by a mean 1.6 to 1.9 eV a molecule (47% to 57% of the mean size). Their spread doesn't show this error, and how it's shared among the steps is unknown.", "A random 162 steps were searched again on PET-MAD alone, about three times as hard and from another seed. In rev-vdW-DF2 its top was over 0.1 eV lower (about 14% of a typical barrier) in 24, and that much higher in 11. Only 10 of the lower ones were converged saddles that lead to the products, and those were at most 0.5 eV lower.", "As a test of the program alone, VASP made r²SCAN+rVV10 single points on the same structures for 1099 steps of smaller fragments without spin. Its barriers differed from our DFT code's by a mean 0.004 eV (0.6% of their mean size), and by at most 0.03."], "outcome": "The top is a saddle that was converged on DFT's forces, with a negative curvature along its mode. DFT relaxations from its two sides gave the structures before and after it. Those could stop at 0.05 eV/Å, so either may be a shelf and no true minimum.", "top_above_the_reactants_eV": {"rev-vdW-DF2": 1.24, "r²SCAN+rVV10": 1.29, "optB88-vdW": 1.21, "RPBE": 1.27, "range": "0.08 eV, 6% of their mean size (0.08 eV without RPBE)"}, "reaction_energy_eV": {"rev-vdW-DF2": -0.56, "r²SCAN+rVV10": -0.71, "optB88-vdW": -0.29, "RPBE": 0.01, "range": "0.72 eV, 183% of their mean size (0.42 eV without RPBE)", "signs": "too near zero to tell"}, "rates": {"about": "By transition-state theory, at kT/h over the highest in free energy of the top and the two sides, with no tunnelling, diffusion or count of equivalent paths. Where two fragments meet, a constant is per site, and is to be multiplied by both coverages. The adsorbate's atoms vibrate harmonically on a rigid slab, with imaginary modes and those under 50 cm⁻¹ raised to that, which understates the entropy of what is loosely bound.", "°C": [200, 300, 400], "forward": {"rev-vdW-DF2_zero_point_change_to_the_top_eV": -0.02, "rev-vdW-DF2_prefactor_over_the_top_at_300_°C_per_s": "1.6e+12", "log10_rate_constant_per_s": {"rev-vdW-DF2": [-0.9, 1.4, 3.0], "r²SCAN+rVV10": [-1.3, 1.0, 2.7], "optB88-vdW": [-0.5, 1.7, 3.3], "RPBE": [-1.1, 1.2, 2.9], "range": [0.8, 0.7, 0.6], "range_without_RPBE": [0.8, 0.7, 0.6]}}, "backward": {"rev-vdW-DF2_zero_point_change_to_the_top_eV": 0.05, "rev-vdW-DF2_prefactor_over_the_top_at_300_°C_per_s": "1.1e+14", "log10_rate_constant_per_s": {"rev-vdW-DF2": [-5.8, -2.3, 0.2], "r²SCAN+rVV10": [-7.8, -4.0, -1.3], "optB88-vdW": [-2.5, 0.4, 2.5], "RPBE": [0.1, 2.6, 4.3], "range": [7.9, 6.6, 5.6], "range_without_RPBE": [5.3, 4.4, 3.8]}}}, "in_rev-vdW-DF2": {"apart": {"Ru(acac)(CO)2*": "Ru to 4 Ru; H to 1 Ru; C to 1 Ru (×4); O to 1 Ru", "Ru(CO)2*": "Ru to 4 Ru; C to 3 Ru (×2); O to 1 Ru", "acac*": "C to 1 Ru (×3); H to 1 Ru; C to 2 Ru; O to 2 Ru (×2)"}, "along_the_path": {"before": {"eV_against_the_top_on_the_structures_mesh": -1.15, "parting_Ru1–O7_Å": 2.06, "bonded": "Ru to 4 Ru; C to 1 Ru (×5); O to 1 Ru (×2)"}, "top": {"eV_against_the_top_on_the_structures_mesh": 0.0, "parting_Ru1–O7_Å": 2.78, "bonded": "Ru to 3 Ru; C to 1 Ru (×3); O to 2 Ru (×2); C to 2 Ru"}, "after": {"eV_against_the_top_on_the_structures_mesh": -0.41, "parting_Ru1–O7_Å": 4.03, "bonded": "Ru to 3 Ru; C to 1 Ru (×3); O to 2 Ru (×2); C to 2 Ru"}}, "at_the_top": {"bonds_to_the_slab_Å": {"Ru1–Ru(s)": [2.42, 2.63, 3.14], "C6–Ru(s)": [2.14], "O7–Ru(s)": [2.2, 2.21], "C8–Ru(s)": [2.46, 2.47], "C10–Ru(s)": [2.12], "O15–Ru(s)": [2.16, 2.2], "C18–Ru(s)": [1.96]}, "own_bonds_Å": {"C2–C6": 1.51, "C6–O7": 1.4, "C6–C8": 1.46, "C8–C10": 1.46, "C10–C11": 1.51, "C10–O15": 1.39, "Ru1–C16": 1.83, "C16–O17": 1.17, "Ru1–C18": 2.08, "C18–O19": 1.19}, "bader_charge_e": -1.34, "bader_charges_e": {"Ru1": 0.42, "C2": 0.03, "C6": 0.4, "O7": -1.01, "C8": -0.15, "C10": 0.41, "C11": 0.03, "O15": -0.98, "C16": 0.84, "O17": -1.11, "C18": 0.71, "O19": -1.09}, "work_function_eV": {"clean": 5.2, "with_it": 4.81}, "d_band_centre_of_the_bonded_atoms_when_clean_eV": -1.38, "largest_move_of_a_slab_atom_Å": 0.15, "wavenumbers_cm-1": "65i 37 51 75 99 110 126 129 159 168 187 205 217 224 254 268 318 349 351 372 374 382 394 396 423 475 497 526 561 637 779 797 849 919 975 987 998 1057 1141 1192 1215 1342 1345 1376 1403 1407 1418 1421 1758 1898 2891 2897 2946 2950 3022 3022 3067", "structure_Å": "Ru1 0.00 0.00 2.11; C2 2.55 -3.76 2.94; H3 1.67 -4.32 2.57; H4 2.26 -3.28 3.89; H5 3.36 -4.47 3.15; C6 2.97 -2.72 1.94; O7 1.92 -1.92 1.50; C8 4.30 -2.13 2.07; H9 5.00 -2.73 2.67; C10 4.69 -0.74 1.93; C11 5.68 -0.16 2.92; H12 5.16 0.07 3.86; H13 6.10 0.78 2.53; H14 6.50 -0.86 3.12; O15 3.74 0.17 1.48; C16 -1.21 1.22 2.72; O17 -2.02 1.96 3.14; C18 -1.12 -1.75 2.03; O19 -1.43 -2.36 3.00; Ru(s) -1.76 1.13 -0.23; Ru(s) 0.81 0.85 -0.01; Ru(s) -1.00 -1.38 0.11; Ru(s) 3.72 -3.45 0.07; Ru(s) 2.81 -0.87 -0.22; Ru(s) 1.08 -3.00 -0.24; Ru(s) 5.50 -1.35 0.06; Ru(s) 4.57 1.17 -0.24"}}, "notes": ["Whatever has over nine atoms other than H is in a wider cell than the rest. Each energy is taken against its own cell's clean slab."], "run_times": ["a search for a fragment's poses with the learned potential PET-MAD (115 atoms): 897 s on 16 vCPUs (AMD EPYC).", "a search for a step's saddles with the learned potential PET-MAD (115 atoms): 2,876 s on 16 vCPUs (Intel Xeon).", "rev-vdW-DF2 search for a saddle and its ends in our DFT code, with the learned potential PET-MAD choosing the steps (115 atoms): 10,140 s on 16 vCPUs (AMD EPYC).", "rev-vdW-DF2 relaxation of a slab in our DFT code (96 atoms): 107 s on 16 vCPUs (Intel Xeon).", "rev-vdW-DF2 single point on a slab in our DFT code, with a search for lower electronic states, 3 runs (96 to 115 atoms): 45 to 1,969 s each on 16 vCPUs (AMD EPYC, Intel Xeon).", "r²SCAN+rVV10 single point on a slab in our DFT code, with a search for lower electronic states, 2 runs (96 to 115 atoms): 263 to 422 s each on 16 vCPUs (AMD EPYC, Intel Xeon).", "optB88-vdW single point on a slab in our DFT code, with a search for lower electronic states, 2 runs (96 to 115 atoms): 58 to 100 s each on 16 vCPUs (AMD EPYC, Intel Xeon).", "RPBE single point on a slab in our DFT code, with a search for lower electronic states, 2 runs (96 to 115 atoms): 39 to 95 s each on 16 vCPUs (AMD EPYC, Intel Xeon).", "searches for saddles and their ends with a learned potential, and not DFT (115 atoms): 34 s on one shared H100.", "rev-vdW-DF2 force constants of an adsorbate by finite differences in our DFT code, 4 runs (115 atoms): 1,186 to 2,073 s each on 16 vCPUs (AMD EPYC, Intel Xeon)."]}